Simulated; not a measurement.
{"formula": "Ca2Pd3As", "space_group": "R-3m", "property": "Bader charges", "method": {"name": "r²SCAN, with Bader's analysis of the density", "program": "our DFT code", "known_error": "In our tests on over 100 crystals, our DFT code's and VASP's mean charges of an element differed by 0.01 e in the median, and by about 0.3 e at most, in perchlorates, where our DFT code's match a calculation with all the electrons."}, "notes": ["A Bader charge is not an oxidation state: in a salt it's usually smaller, and in an alloy it also counts how the atoms share the space.", "Our own script averages the atoms' charges, and gives any maximum of the density on a bond between two like atoms of a non-metal or metalloid to those atoms.", "Electrons between the atoms, as in an electride, count as an atom's unless the density has a maximum there."], "values": {"mean_charges_e": {"Ca": 1.36, "Pd": -0.72, "As": -0.58}, "mean_basin_volumes_Å3": {"Ca": 13.5, "Pd": 21.5, "As": 21.1}}, "structure": {"cell": {"a": 5.559, "c": 12.626}, "sites": [["Ca", "6c", 0, 0, 0.3734], ["Pd", "9d", 0.5, 0, 0.5], ["As", "3a", 0, 0, 0]], "relaxed_in": "r²SCAN", "starting_structure": "a calculated one from the Alexandria database"}, "ground_state": {"method": "r²SCAN", "program": "our DFT code", "energy_above_hull_meV_per_atom": 74, "magnetic_order": "none"}, "run_times": {"this_property": ["Our DFT code, r²SCAN single point with Bader charges (6 atoms, 900 k-points): 19 s on 4 vCPUs (Intel Xeon)."]}}